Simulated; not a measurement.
{"formula": "Ti2Ir2GaAl", "space_group": "P-6m2", "property": "electric field gradients and quadrupole couplings", "method": {"name": "r²SCAN", "program": "dft", "known_error": "These runs use the DFT code's usual PAW data, as the ground state did."}, "notes": ["The gradients are for atoms at rest. Vzz is the tensor's principal value of largest size. A coupling is the size of eQVzz/h, for the isotope's tabulated quadrupole moment Q (Stone, IAEA, INDC(NDS)-0833, 2021). A site's number counts its element's sites in the structure's order.", "Spin–orbit coupling is left out, which can move the gradients at and beside Ir. In our tests it moved some heavy elements' by next to nothing, and Bi's in Bi₂Se₃ by over half.", "The gradients are those of the magnetic state, whose order, uneven filling of the orbitals or slight distortion can give a site a gradient or an asymmetry that the structure's symmetry forbids. Where it makes a site's atoms differ, the largest is given. An NQR line leaves out the hyperfine field of that order, which would split it."], "caution": "Some of these results are doubtful; see the notes after them.", "values": {"sites": {"Ti": {"Vzz_1e21_V_per_m2": -0.65, "asymmetry": 0.01, "isotope": "49Ti", "quadrupole_coupling_size_MHz": 3.9, "highest_NQR_line_MHz": 0.836}, "Ir1": {"Vzz_1e21_V_per_m2": 25.7, "asymmetry": 0.01, "Vzz_axis": "along c (towards a neighbouring Ga)", "isotope": "191Ir", "quadrupole_coupling_size_MHz": 507, "highest_NQR_line_MHz": 253}, "Ir2": {"Vzz_1e21_V_per_m2": 25.4, "asymmetry": 0.01, "Vzz_axis": "along c (towards a neighbouring Al)", "isotope": "191Ir", "quadrupole_coupling_size_MHz": 502, "highest_NQR_line_MHz": 251}, "Ga": {"Vzz_1e21_V_per_m2": 6.58, "asymmetry": 0.0, "isotope": "69Ga", "quadrupole_coupling_size_MHz": 27.2, "highest_NQR_line_MHz": 13.6}, "Al": {"Vzz_1e21_V_per_m2": 2.41, "asymmetry": 0.01, "isotope": "27Al", "quadrupole_coupling_size_MHz": 8.54, "highest_NQR_line_MHz": 2.56}}}, "structure": {"cell": {"a": 4.377, "c": 5.344}, "sites": [["Ti", "2g", 0, 0, 0.2553], ["Ir", "1c", "1/3", "2/3", 0], ["Ir", "1f", "2/3", "1/3", 0.5], ["Ga", "1d", "1/3", "2/3", 0.5], ["Al", "1e", "2/3", "1/3", 0]], "relaxed_in": "r²SCAN", "starting_structure": "a calculated one from the Open Quantum Materials Database"}, "ground_state": {"method": "r²SCAN", "program": "dft", "energy_above_hull_meV_per_atom": 105, "magnetic_order": "antiferromagnetic"}, "notes_on_the_results": {"notes": ["By Löwdin's projections in the DFT code, Ir1's d orbitals hold 8.14 electrons, and dxy + dx²−y² − (dxz + dyz)/2 − dz² is 0.00, with z along the axis of Vzz; Ir2's d orbitals hold 8.13 electrons, and dxy + dx²−y² − (dxz + dyz)/2 − dz² is −0.08, with z along the axis of Vzz. These counts move charge from anions to cations, so they compare only between sites with like neighbours, and to about 0.03 electron. A positive imbalance makes Vzz more positive, but uneven p orbitals, which aren't counted, often outweigh it.", "The gradient at Ir1 and Ir2 is less sure than the known error says.", "At Ti, Ga and Al, a coarser mesh of k-points may change the gradient by up to a quarter, or by 0.04 × 10²¹ V/m² where it is small.", "The remaining notes are on the crystal's structure and ground state.", "DFT often gives a metal weak moments that the real one lacks, so this one's may not be real."]}, "run_times": {"this_property": ["r²SCAN single point with electric field gradients (12 atoms, 1,080 k-points, spin-polarised): 86 s on 16 vCPUs (Intel Xeon).", "r²SCAN single point with electric field gradients on a coarser k-mesh as a check (12 atoms, 540 k-points, spin-polarised): 4.2 min on 4 vCPUs (Intel Xeon).", "r²SCAN single point (12 atoms, 864 k-points, spin-polarised): 64 s on 16 vCPUs (AMD EPYC).", "Together these used 57 vCPU-minutes."]}}